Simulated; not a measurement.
{"formula": "BaPuO4", "space_group": "Pbcm", "property": "Bader charges", "method": {"name": "r²SCAN+U (U = 1 eV on Pu), with Bader's analysis of the density", "program": "our DFT code", "known_error": "In our tests on over 100 crystals, our DFT code's and VASP's mean charges of an element differed by 0.01 e in the median, and by about 0.3 e at most, in perchlorates, where our DFT code's match a calculation with all the electrons."}, "notes": ["Sites are numbered by element in the order of the structure's list, and are given only where an element's atoms differ by 0.05 e or more.", "A Bader charge is not an oxidation state: in a salt it's usually smaller, and in an alloy it also counts how the atoms share the space.", "Our own script averages the atoms' charges, and gives any maximum of the density on a bond between two like atoms of a non-metal or metalloid to those atoms.", "The values leave out spin–orbit coupling.", "The remaining notes are on the crystal's structure and ground state.", "With spin–orbit coupling a gap in r²SCAN+U is usually too narrow, so it needn't be nearer the real one than the gap without.", "r²SCAN+U can choose the wrong magnetic order, or give one to a crystal that really has none."], "caution": "The crystal's structure or ground state is in some doubt; see the notes after the results.", "values": {"mean_charges_e": {"Ba": 1.64, "Pu": 2.69, "O": -1.08}, "charges_of_unlike_sites_e": {"O1": -1.19, "O2": -1.16, "O3": -0.99}, "mean_basin_volumes_Å3": {"Ba": 23.4, "Pu": 14.1, "O": 14.5}}, "structure": {"cell": {"a": 5.646, "b": 8.151, "c": 8.277}, "sites": [["Ba", "4d", 0.47, 0.2003, 0.25], ["Pu", "4a", 0, 0, 0], ["O", "4c", 0.1548, 0.25, 0], ["O", "4d", 0.1201, 0.5253, 0.25], ["O", "8e", 0.2917, 0.5743, 0.571]], "relaxed_in": "r²SCAN+U (U = 1 eV on Pu)", "starting_structure": "a calculated one from the Alexandria database"}, "ground_state": {"method": "r²SCAN+U", "program": "our DFT code", "energy_above_hull_meV_per_atom": 0, "magnetic_order": "ferromagnetic", "kind_of_order_is_decided_in_this_method": false}, "notes_on_the_results": {"notes": ["The remaining notes are on the crystal's structure and ground state.", "The ground state's moments on plutonium are the spins alone, without the orbital moments that spin–orbit coupling brings. The real moments on plutonium, and their order, may be quite different, or they may vanish.", "The magnetic order is undecided, since the lowest states are too close to rank with confidence."]}, "run_times": {"this_property": ["Our DFT code, r²SCAN+U single point with Bader charges (24 atoms, 128 k-points, spin-polarised): 93 s on 16 vCPUs (Intel Xeon)."]}}